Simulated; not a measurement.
{"formula": "MgPd7Sb2", "space_group": "I4/mmm", "property": "orbital make-up of the electronic states", "method": {"name": "r²SCAN, with Löwdin's projections of the states", "program": "our DFT code", "known_error": "In our tests on 61 crystals, our DFT code and VASP agreed within 0.05 eV on a centre and 1 point on a share nine times in ten, but another choice of orbitals often changes a share by 10 to 60% of itself, and typically moves a centre by 0.1 eV, or by 0.3 for an early metal's d and 0.7 for a metal's p."}, "notes": ["Our DFT code projects the states on free atoms' orbitals, made orthogonal by Löwdin's method, and our own script averages over energy, so counts and shares are approximate.", "A shell's centre is the mean energy of the middle 80% of its filled states, over all its element's atoms, and its marks are the means around their 10% and 90% points. Its count includes its share of the bonds, so a formally empty shell has one too.", "Energies are from the Fermi level, and states are counted down to −12 eV, or −17 for Sb 5s and Sb 5p. A shell may have gaps between its marks, so its centre is a mean and needn't be a level. Weight in a distant band can pull a mark far out, and the centre too.", "Densities of states are of both spins, and are converged to about 5%, except beside narrow peaks and in dips. Those at the Fermi level are averaged over about 0.1 eV, so beside a steep edge they take in its tail.", "The rest of the states lies in shells that aren't named, such as most elements' outer s, or in no orbital, as between the atoms. Most metals' empty p shells aren't projected on, so their neighbours' counts and shares take in part of that weight.", "These states are calculated without spin–orbit coupling, which would split Sb 5p."], "structure": {"cell": {"a": 4.022, "c": 21.753}, "sites": [["Mg", "2a", 0, 0, 0], ["Pd", "2b", 0, 0, 0.5], ["Pd", "4d", 0, 0.5, 0.25], ["Pd", "8g", 0, 0.5, 0.089], ["Sb", "4e", 0, 0, 0.3328]], "relaxed_in": "r²SCAN", "starting_structure": "a calculated one from the Alexandria database"}, "values": {"filled_shells": {"Pd 4d": {"electrons_per_atom": 9.4, "centre_eV": -2.93, "lower_mark_eV": -4.8, "upper_mark_eV": -1.3}, "Sb 5s": {"electrons_per_atom": 1.6, "centre_eV": -10.16, "lower_mark_eV": -11.2, "upper_mark_eV": -3.2}, "Sb 5p": {"electrons_per_atom": 3.2, "centre_eV": -4.17, "lower_mark_eV": -5.9, "upper_mark_eV": -0.8}}, "states_at_the_fermi_level_per_eV_per_atom": 0.29, "mean_states_per_eV_per_atom_in_ranges_from_the_fermi_level": {"−1.5 to 0 eV": 0.72, "−0.3 to 0 eV": 0.37, "0 to 0.3 eV": 0.29, "0 to 1.5 eV": 0.33}, "shares_at_the_fermi_level_percent": {"Pd 4d": 43, "Sb 5p": 27, "Sb 5s": 3, "the rest": 27}, "states_at_the_fermi_level_per_eV_per_atom_of_its_element": {"Pd 4d": 0.17, "Sb 5s": 0.049, "Sb 5p": 0.39}}, "ground_state": {"method": "r²SCAN", "program": "our DFT code", "energy_above_hull_meV_per_atom": 51, "magnetic_order": "none"}, "notes_on_the_results": {"notes": ["Within 1.5 eV of the Fermi level the density of states, per eV and atom and averaged over about 0.1 eV, is highest (1.56) at −1.45 eV. Within 1.5 eV of the Fermi level it is lowest (0.24) at +1.05 eV."]}, "run_times": {"this_property": ["Our DFT code, r²SCAN single point with density of states (10 atoms, 9×9×9 k-mesh, 17×17×17 k-mesh for the density of states): 30 s on 16 vCPUs (AMD EPYC)."]}}